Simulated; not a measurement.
{"formula": "Fr2MnF6", "space_group": "Fm-3m", "property": "orbital make-up of the electronic states", "method": {"name": "r²SCAN+U (U = 1.7 eV on Mn), with Löwdin's projections of the states", "program": "our DFT code", "known_error": "In our tests on eleven compounds of Cr to Ni, VASP's U, which acts on other orbitals than our DFT code's, gave the d states 1 to 9 points more of the valence edge, in one made the lowest empty state another band's, and moved the d states' centre up by up to 0.4 eV and the anion's p down by up to 0.6 in the five where those were compared, while another choice of orbitals often changes a share by 10 to 60% of itself."}, "notes": ["Our DFT code projects the states on free atoms' orbitals, made orthogonal by Löwdin's method, and our own script averages over energy, so counts and shares are approximate.", "A shell's centre is the mean energy of the middle 80% of its filled states, over all its element's atoms, and its marks are the means around their 10% and 90% points. Its count includes its share of the bonds, so a formally empty shell has one too.", "What a shell has below the lowest energy that is counted, as in the 2s bands of N, O and F, is left out, so its count can be short.", "Energies are from the valence-band top, and states are counted down to −12 eV. A shell may have gaps between its marks, so its centre is a mean and needn't be a level. Weight in a distant band can pull a mark far out, and the centre too.", "The U lowers the filled states of the shell that it acts on and raises the empty ones, so these figures depend on its size.", "The shares of the highest filled and the lowest empty state are means over any states that are degenerate with them. Those within 0.3 eV can differ, since a flatter band nearby can outweigh that state.", "The rest of the states lies in shells that aren't named, such as most elements' outer s, or in no orbital, as between the atoms. Most metals' empty p shells aren't projected on, so their neighbours' counts and shares take in part of that weight.", "The values leave out spin–orbit coupling.", "The remaining notes are on the crystal's structure and ground state.", "Nearly all the compounds of Fr from which the hull is built are copies of like elements' compounds, so a missing competing phase is likelier than usual.", "In our tests on five chlorides and bromides, the gap in r²SCAN with a U was up to 1.5 eV too narrow. We have tested no fluoride, whose gap may be several eV too narrow.", "With spin–orbit coupling a gap in r²SCAN+U is usually too narrow, so it needn't be nearer the real one than the gap without.", "r²SCAN+U can choose the wrong magnetic order, or give one to a crystal that really has none."], "caution": "The crystal's structure or ground state is in some doubt; see the notes after the results.", "structure": {"cell": {"a": 9.151}, "sites": [["Fr", "8c", 0.25, 0.25, 0.25], ["Mn", "4a", 0, 0, 0], ["F", "24e", 0.1985, 0, 0]], "relaxed_in": "r²SCAN+U (U = 1.7 eV on Mn)", "starting_structure": "a guess, made by putting other elements into another crystal's structure, with its cell estimated from like compounds, by learned potentials and a fit to DFT's volumes"}, "values": {"filled_shells": {"Mn 3d": {"electrons_per_atom": 4.6, "centre_eV": -3.21, "lower_mark_eV": -4.7, "upper_mark_eV": -0.2}, "F 2p": {"electrons_per_atom": 5.6, "centre_eV": -1.73, "lower_mark_eV": -3.8, "upper_mark_eV": -0.5}}, "shares_within_0.3_eV_of_the_valence_band_top_percent": {"F 2p": 61, "Mn 3d": 33, "the rest": 6}, "shares_within_0.3_eV_of_the_conduction_band_bottom_percent": {"Mn 3d": 59, "F 2p": 38, "the rest": 4}, "shares_of_the_highest_filled_state_percent": {"F 2p": 61, "Mn 3d": 29, "the rest": 10}, "shares_of_the_lowest_empty_state_percent": {"Mn 3d": 59, "F 2p": 36, "the rest": 5}, "other_spins_edge_below_the_valence_band_top_eV": 0.5, "other_spins_edge_above_the_conduction_band_bottom_eV": 0.67, "top_and_bottom_have_opposite_spins": false}, "ground_state": {"method": "r²SCAN+U", "program": "our DFT code", "energy_above_hull_meV_per_atom": 0, "magnetic_order": "ferromagnetic", "kind_of_order_is_decided_in_this_method": false}, "notes_on_the_results": {"notes": ["The remaining notes are on the crystal's structure and ground state.", "The magnetic order is undecided, since the lowest states are too close to rank with confidence.", "The gap depends on the order: in r²SCAN+U and on the same k-points, another state, with opposed spins and no net moment, has a gap that is 0.12 eV wider."]}, "run_times": {"this_property": ["Our DFT code, r²SCAN+U single point with density of states (9 atoms, 5×5×5 k-mesh, 11×11×11 k-mesh for the density of states, spin-polarised): 18 s on 16 vCPUs (Intel Xeon)."]}}